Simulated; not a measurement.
{"title": "On SnF₄(001), one Sn atom takes 1 SCH₃ in exchange for the surface's halide", "sort": "ligand exchange", "process": "A model of a step in thermal atomic layer etching. Materials and reagents are varied systematically, so this pair needn't be a known or workable etch.", "surface": "SnF₄(001). The reacting atom is one of the top Sn atoms, chosen for its low coordination. It starts with 6 F as neighbours, of which 2 F are terminal.", "notation": "Each energy is that of its equation's right side less the left, so it's negative where energy is released. What isn't in square brackets is a gas.", "series": [{"series": "On fluorides and fluorinated surfaces, a metal atom takes 1 SCH₃ in exchange for the surface's halide", "what_changes": "the surface", "here": "SnF₄(001)"}, {"series": "On SnF₄(001), one Sn atom takes 1 of an anionic ligand in exchange for the surface's halide", "what_changes": "the ligand", "here": "SCH₃"}, {"series": "On SnF₄(001), one Sn atom takes one SCH₃ after another", "what_changes": "their number", "here": 1}], "method": {"slab": "The slab was cut from the crystal, at r²SCAN+rVV10's lattice, as a stoichiometric and nonpolar one whose ending the learned potential PET-MAD chose. Both its sides were relaxed in r²SCAN+rVV10 before its lowest atoms were held. For this record DFT relaxed all but the 40 held atoms of the slab's 150 (Sn₃₀F₁₂₀), in a periodic cell of 12.84 by 12.84 Å at 90° (1.65 nm²) that is 30 Å high.", "dft": "Plane-wave PAW DFT in our DFT code, with a cutoff of 570 eV (around which the plane waves fade out), the Γ point alone, Gaussian smearing of 0.02 eV and a dipole correction. Each gas is one molecule in a box, at the same cutoff. Structures were converged on r²SCAN+rVV10's own forces, to 0.03 eV/Å unless a doubt says otherwise, by our optimiser, in which a learned potential only chooses the next point. Each energy is then a single point with a search for lower electronic states, magnetic ones included. The values in HSE06-D3(BJ), rev-vdW-DF2, RPBE and ωB97M-V are such single points on r²SCAN+rVV10's structures, and not those methods' own minima or saddles. RPBE has no dispersion term, so can put a state that dispersion binds, as it does a large adsorbed molecule, far too high.", "search": "Each changed surface was searched with the potential PET-MAD-S 1.6, learned from r²SCAN without spin, with D3(BJ) added, in 240 to 480 relaxations from random starts, short hot dynamics, ligands placed anew and hops of anions. Only forms in which every ligand is whole and bonded to the reacting atom, and no other metal atom has moved by over 1.6 Å, were counted. Those counts include a deeper search, from new starts and with more moves of anions, for the surface without its Sn atom and 4 F. The vacancy was also searched without the limit on moves, which gained 0.1 eV at most. Molecules' shapes and spins were searched with the learned potential OrbMol-v2. DFT relaxed the lowest one or few of each, and its own lowest is given. A lower form may exist.", "crystal": "The bulk crystal is SnF₄ in the space group I4/mmm, relaxed in r²SCAN+rVV10, with a 6×6×7 mesh of k-points."}, "known_errors": ["This sort missed our check against the temperatures at which chlorosilanes and TiCl₄ begin to etch fluoride powders, which tests only an order. Over 17 cases, the energy of an atom's whole removal from one flat face in r²SCAN+rVV10 put 28 of 38 like pairs (74%) in the measured order, where the mark was 75% and chance gives 50%. Those cases rest on seven slabs, and no other ligand or sort of surface was tested.", "A search with twice the effort and another seed led DFT to a form of one of the changed surfaces over 0.1 eV lower in 11 of 46 repeated cases (by up to 1.33 eV). Those repeats were made without any deeper search. On halides, slabs with 1.5 to 2.1 times the atoms changed 12 cases' energies by 0.076 eV on average (2.1% of their mean size), and by at most 0.22. VASP, on the same structures and where it found the same total moments, changed 26 cases' energies by 0.035 eV on average (1.3% of their mean size), and by at most 0.18. A finer k-mesh changed 24 cases' energies by 0.007 eV on average (0.2% of their mean size), and by at most 0.08.", "With two or more ligands on the atom, one search alone can miss a far lower form. ", "Molecules and crystals passed our check of the changes between like cases, against measured or tabulated enthalpies, which include the vibrations that these energies lack. r²SCAN+rVV10's mean errors, with their shares of the enthalpies' mean size, were 0.17 eV (5%) for 19 sublimations of halides, 0.10 eV (9%) for 13 gaseous dimers and adducts, 0.31 eV (33%) for 9 gas reactions that each exchange two to four F for Cl (half of it from InF₃ alone) and 0.33 eV (35%) for 4 reactions that form gaseous acetylacetonates. In the first two groups its values mostly lie above the enthalpies. On r²SCAN+rVV10's structures the four shares were 4, 8, 50 and 52% in HSE06-D3(BJ); 11, 10, 39 and 46% in rev-vdW-DF2; 43, 42, 41 and 53% in RPBE; 4, 5, 35 and 24% in ωB97M-V.", "Energies are electronic ones, extrapolated to no smearing, with no zero-point, thermal or entropy terms and no spin–orbit coupling. They hold for this slab and coverage, and the slab's size wasn't varied for this case.", "These are differences between minima. No barrier was calculated, nor any decomposition of the ligands, and each gas is the one written molecule, though some would condense or form larger ones."], "values": [{"quantity": "energy to take up the last ligand from its acid", "definition": "[the starting surface] + CH₃SH → [the surface with 1 SCH₃ on its Sn atom and 1 F fewer] + HF", "eV": {"r²SCAN+rVV10": -0.44, "HSE06-D3(BJ)": -0.62, "rev-vdW-DF2": -0.54, "RPBE": -0.18, "ωB97M-V": -0.5}, "agreement": "The 4 methods with dispersion agree on the sign, and span 0.18 eV, or 41% of r²SCAN+rVV10's value. RPBE, without dispersion, has the same sign as r²SCAN+rVV10."}, {"quantity": "energy for the atom to leave with its ligands", "definition": "[the surface with 1 SCH₃ on its Sn atom and 1 F fewer] → [the surface without its Sn atom and 4 F] + SnF₃(SCH₃)", "eV": {"r²SCAN+rVV10": 4.66, "HSE06-D3(BJ)": 4.22, "rev-vdW-DF2": 3.42, "RPBE": 1.32, "ωB97M-V": 4.44}, "agreement": "The 4 methods with dispersion agree on the sign, and span 1.24 eV, or 27% of r²SCAN+rVV10's value. RPBE, without dispersion, has the same sign as r²SCAN+rVV10."}, {"quantity": "energy for the atom to leave as its plain halide", "definition": "[the starting surface] → [the surface without its Sn atom and 4 F] + SnF₄", "eV": {"r²SCAN+rVV10": 4.56, "HSE06-D3(BJ)": 4.04, "rev-vdW-DF2": 3.28, "RPBE": 1.47, "ωB97M-V": 4.3}, "agreement": "The 4 methods with dispersion agree on the sign, and span 1.28 eV, or 28% of r²SCAN+rVV10's value. RPBE, without dispersion, has the same sign as r²SCAN+rVV10."}, {"quantity": "energy of the whole removal from this site", "definition": "[the starting surface] + CH₃SH → [the surface without its Sn atom and 4 F] + SnF₃(SCH₃) + HF", "eV": {"r²SCAN+rVV10": 4.22, "HSE06-D3(BJ)": 3.59, "rev-vdW-DF2": 2.88, "RPBE": 1.15, "ωB97M-V": 3.94}, "agreement": "The 4 methods with dispersion agree on the sign, and span 1.34 eV, or 32% of r²SCAN+rVV10's value. RPBE, without dispersion, has the same sign as r²SCAN+rVV10."}, {"quantity": "energy of the whole removal from the bulk crystal", "definition": "[one Sn atom's share of the bulk crystal] + CH₃SH → SnF₃(SCH₃) + HF", "eV": {"r²SCAN+rVV10": 1.79, "HSE06-D3(BJ)": 1.29, "rev-vdW-DF2": 1.07, "RPBE": -0.03, "ωB97M-V": 1.6}, "agreement": "The 4 methods with dispersion agree on the sign, and span 0.72 eV, or 40% of r²SCAN+rVV10's value."}], "states": {"about": "All of these are r²SCAN+rVV10's, unless a key names another method. An atom's number is its place in the cell, and a bonded neighbour is any atom within about 1.3 times the sum of the covalent radii. A slab's gap and edges are those of the whole thin slab at its k-points, surface states and underside included, so they aren't the material's own. Where a molecule has no bound empty level, its LUMO is a state of its box. The dipole is the whole cell's, and is positive where its positive end is on top. Numbers differ from state to state. Positions are those of the reacting atom, its ligands and their bonded neighbours, or of the atoms around a vacancy, with the vacuum along +z.", "each": [{"state": "the starting surface", "formula": "Sn₃₀F₁₂₀", "bonded_neighbours_Å": {"Sn13": "F79 1.87, F80 1.89, F78 2.03, F83 2.03, F117 2.03, F92 2.03"}, "bonds_that_tie_it_to_the_surface_Å": {"Sn13": [2.03, 2.03, 2.03, 2.03]}, "bader_charges_e": {"Sn13": 2.87}, "gap_eV": {"r²SCAN+rVV10": 4.47, "HSE06-D3(BJ)": 5.94}, "band_edges_from_the_vacuum_eV": {"r²SCAN+rVV10": {"highest_filled": -11.32, "lowest_empty": -6.85}, "HSE06-D3(BJ)": {"highest_filled": -12.55, "lowest_empty": -6.61}}, "dipole_e_Å": 0.0, "positions_Å": "Sn13 6.42 0.00 15.54; F78 7.06 1.93 15.56; F79 6.42 0.00 17.41; F80 6.42 0.00 13.65; F83 8.35 -0.64 15.56; F92 5.78 -1.93 15.56; F117 4.49 0.64 15.56"}, {"state": "the surface with 1 SCH₃ on its Sn atom and 1 F fewer", "formula": "Sn₃₀CH₃SF₁₁₉", "other_starts_relaxed_by_dft_lie_higher_by_eV": [0.0], "bonded_neighbours_Å": {"Sn13": "F79 1.90, F116 2.08, F78 2.08, F91 2.09, F82 2.09, S150 2.34"}, "bonds_that_tie_it_to_the_surface_Å": {"Sn13": [2.08, 2.08, 2.09, 2.09]}, "ligands'_bonds_to_metal_atoms_Å": ["SCH₃: S150–Sn13 2.34"], "rise_from_its_starting_place_Å": 0.18, "bader_charges_e": {"Sn13": 2.48, "S150": -0.31, "sum over the ligands": -0.16}, "gap_eV": {"r²SCAN+rVV10": 1.31, "HSE06-D3(BJ)": 2.19}, "band_edges_from_the_vacuum_eV": {"r²SCAN+rVV10": {"highest_filled": -7.55, "lowest_empty": -6.24}, "HSE06-D3(BJ)": {"highest_filled": -8.18, "lowest_empty": -5.99}}, "dipole_e_Å": 0.55, "positions_Å": "Sn13 6.42 0.00 15.72; F78 7.03 1.98 15.55; F79 6.43 -0.02 13.82; F82 8.39 -0.69 15.58; F91 5.80 -1.99 15.59; F116 4.46 0.68 15.55; S150 6.38 0.08 18.06; C151 7.16 -1.50 18.53; H152 7.17 -1.46 19.62; H153 6.56 -2.35 18.22; H154 8.19 -1.56 18.18"}, {"state": "CH₃SH", "formula": "CH₄S", "bonded_neighbours_Å": {"H1": "S2 1.34"}, "bader_charges_e": {"H1": -0.06, "S2": 0.02}}, {"state": "HF", "formula": "HF", "bonded_neighbours_Å": {"H1": "F2 0.92"}, "bader_charges_e": {"H1": 0.72, "F2": -0.72}}, {"state": "the surface without its Sn atom and 4 F", "formula": "Sn₂₉F₁₁₆", "other_starts_relaxed_by_dft_lie_higher_by_eV": [0.0, 0.07, 0.16], "bonded_neighbours_Å": {"F82": "Sn4 1.90", "F78": "Sn21 1.90", "F77": "Sn10 1.86", "F79": "Sn20 1.90", "Sn21": "F113 1.88, F78 1.90, F114 1.92, F123 2.08, F112 2.10, F143 2.13", "Sn15": "F92 1.86, F93 1.88, F102 2.00, F124 2.01, F91 2.04", "Sn10": "F77 1.86, F70 1.88, F67 2.00, F68 2.01, F69 2.04", "Sn20": "F105 1.89, F79 1.90, F111 2.02, F75 2.03, F99 2.04, F110 2.04"}, "gap_eV": {"r²SCAN+rVV10": 3.42, "HSE06-D3(BJ)": 4.88}, "dipole_e_Å": 0.05, "positions_Å": "Sn10 7.72 16.62 15.20; Sn15 5.11 9.08 15.18; Sn20 5.14 15.41 11.73; Sn21 2.71 14.12 15.61; F77 7.22 15.30 16.40; F78 4.50 13.52 15.63; F79 5.30 15.49 13.62; F82 8.34 12.18 15.63"}, {"state": "SnF₃(SCH₃)", "formula": "SnCH₃SF₃", "bonded_neighbours_Å": {"Sn1": "F4 1.90, F3 1.90, F2 1.90, S5 2.35"}, "bader_charges_e": {"Sn1": 2.37, "F2": -0.71, "F3": -0.7, "F4": -0.7, "S5": -0.37}, "homo_lumo_gap_eV": {"r²SCAN+rVV10": 3.8, "HSE06-D3(BJ)": 4.71}, "positions_Å": "Sn1 8.12 9.54 7.78; F2 7.46 10.21 9.44; F3 9.97 9.27 8.15; F4 8.10 10.98 6.55; S5 6.90 7.65 7.10; C6 6.71 6.87 8.75; H7 6.05 6.03 8.57; H8 7.66 6.51 9.13; H9 6.24 7.55 9.45"}, {"state": "SnF₄", "formula": "SnF₄", "bonded_neighbours_Å": {"Sn1": "F5 1.88, F4 1.88, F2 1.88, F3 1.88"}, "bader_charges_e": {"Sn1": 2.72, "F5": -0.68}}]}, "run_times": ["r²SCAN+rVV10 relaxation in our DFT code, with the learned potential PET-MAD choosing the steps, 12 runs (145 to 154 atoms): 55 to 123 s each on 16 vCPUs (AMD EPYC).", "r²SCAN+rVV10 single point in our DFT code, with a search for lower electronic states, 12 runs (145 to 154 atoms): 74 to 219 s each on 16 vCPUs (AMD EPYC, AMD EPYC 9755, Intel Xeon).", "search for low forms with the learned potential PET-MAD and D3(BJ), 5 runs (145 to 154 atoms): 1,946 to 8,498 s each on 16 vCPUs (AMD EPYC, Intel Xeon).", "search for low forms with the learned potential PET-MAD and D3(BJ) (150 atoms): 3,029 s on 32 vCPUs (AMD EPYC).", "rev-vdW-DF2 single point in our DFT code, with a search for lower electronic states, 4 runs (145 to 154 atoms): 54 to 165 s each on 16 vCPUs (AMD EPYC, AMD EPYC 9755).", "RPBE single point in our DFT code, with a search for lower electronic states, 4 runs (145 to 154 atoms): 41 to 106 s each on 16 vCPUs (AMD EPYC, AMD EPYC 9755).", "HSE06-D3(BJ) single point in our DFT code, with a search for lower electronic states, 2 runs (145 to 150 atoms): 19 to 20 s each on one H200.", "ωB97M-V single point in our DFT code, with a search for lower electronic states, 2 runs (145 to 150 atoms): 34 to 40 s each on one H200.", "HSE06-D3(BJ) single point in our DFT code, with a search for lower electronic states (154 atoms): 30 s on one H100.", "ωB97M-V single point in our DFT code, with a search for lower electronic states (154 atoms): 49 s on one H100.", "search for a molecule's low forms with the learned potential OrbMol-v2, 4 runs (2 to 9 atoms): 11 to 18 s each on 8 vCPUs (AMD EPYC, Intel Xeon).", "r²SCAN+rVV10 relaxation of a molecule in our DFT code, with the learned potential OrbMol-v2 choosing the steps, 4 runs (2 to 9 atoms): 12 to 28 s each on 16 vCPUs (AMD EPYC).", "r²SCAN+rVV10 single point of a molecule in our DFT code, with a search for lower electronic states, 4 runs (2 to 9 atoms): 32 to 41 s each on 8 vCPUs (AMD EPYC).", "rev-vdW-DF2 single point of a molecule in our DFT code, with a search for lower electronic states, 4 runs (2 to 9 atoms): 18 to 36 s each on 8 vCPUs (AMD EPYC, AMD EPYC 9755).", "RPBE single point of a molecule in our DFT code, with a search for lower electronic states, 4 runs (2 to 9 atoms): 9 to 19 s each on 8 vCPUs (AMD EPYC, AMD EPYC 9755).", "HSE06-D3(BJ) single point of a molecule in our DFT code, with a search for lower electronic states, 2 runs (2 to 6 atoms): 19 to 25 s each on 8 vCPUs (AMD EPYC).", "ωB97M-V single point of a molecule in our DFT code, with a search for lower electronic states, 2 runs (2 to 6 atoms): 66 to 85 s each on 8 vCPUs (AMD EPYC).", "HSE06-D3(BJ) single point of a molecule in our DFT code, with a search for lower electronic states (9 atoms): 12 s on one H100.", "ωB97M-V single point of a molecule in our DFT code, with a search for lower electronic states (9 atoms): 21 s on one H100.", "HSE06-D3(BJ) single point of a molecule in our DFT code, with a search for lower electronic states (5 atoms): 10 s on one H200.", "ωB97M-V single point of a molecule in our DFT code, with a search for lower electronic states (5 atoms): 13 s on one H200.", "HSE06-D3(BJ) single point in our DFT code, with a search for lower electronic states (145 atoms): 587 s on 16 vCPUs (Intel Xeon 6975P-C).", "ωB97M-V single point in our DFT code, with a search for lower electronic states (145 atoms): 1,337 s on 16 vCPUs (AMD EPYC).", "r²SCAN+rVV10 single point of the bulk crystal in our DFT code, with a search for lower electronic states (5 atoms): 7 s on 16 vCPUs (AMD EPYC).", "rev-vdW-DF2 single point of the bulk crystal in our DFT code, with a search for lower electronic states (5 atoms): 5 s on 16 vCPUs (AMD EPYC).", "RPBE single point of the bulk crystal in our DFT code, with a search for lower electronic states (5 atoms): 6 s on 16 vCPUs (AMD EPYC).", "HSE06-D3(BJ) single point of the bulk crystal in our DFT code, with a search for lower electronic states (5 atoms): 16 s on one H200.", "ωB97M-V single point of the bulk crystal in our DFT code, with a search for lower electronic states (5 atoms): 18 s on one H100."]}